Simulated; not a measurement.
{"formula": "Rb2Cu2MnTe4", "space_group": "C2/m", "property": "relaxed structure and formation energy", "method": {"name": "r²SCAN+rVV10", "program": "dft"}, "notes": ["A learned potential took the relaxation's first steps, and DFT finished it. No distortion of lower symmetry was looked for, except any that an order of spins or orbitals brings, so the crystal may be unstable against one.", "The values with spin–orbit coupling rest on a further run, with no atom moved and the spins started along c. All the others leave it out.", "The hull is built from a list of measured and predicted phases of these elements, in the same method. Most of those were relaxed by a learned potential and then loosely by DFT, which in a few left the potential's cell as it was.", "In our tests the cohesive energies of 22 transition metals missed by 0.4 eV per atom on average, and a compound carries its elements' errors in proportion.", "The states at the Fermi level are averaged over about 0.1 eV.", "A label such as Te1 counts that element's sites, in the structure's order.", "The formation energy is relative to bcc Rb, fcc Cu, antiferromagnetic δ-Mn (lower in r²SCAN+rVV10 than its usual form) and trigonal Te.", "Our list of phases has no other structure of this formula, so none was compared.", "r²SCAN+rVV10 can give a metal moments that are too large, or that the real one lacks, and can choose the wrong order."], "caution": "Some of these results are doubtful; see the notes after them.", "values": {"formation_energy_eV_per_atom": -0.62, "energy_above_hull_meV_per_atom": 46, "cohesive_energy_eV_per_atom": 3.22, "band_gap_eV": 0.0, "states_at_fermi_level_per_eV_per_atom": 0.32, "unenhanced_sommerfeld_coefficient_mJ_per_K2_per_mol_of_atoms": 0.75, "density_g_per_cm3": 5.37, "volume_Å3_per_atom": 29.65, "magnetic_order": "ferromagnetic", "kind_of_order_is_decided_in_this_method": false, "net_moment_μB_per_formula_unit": 3.68, "formation_energy_with_spin_orbit_eV_per_atom": -0.62, "band_gap_with_spin_orbit_eV": 0.0, "states_at_fermi_level_with_spin_orbit_per_eV_per_atom": 0.31, "dimensions_of_bonding": 3, "is_polar": false, "nearest_neighbours_Å": {"Cu–Te": 2.53, "Cu–Mn": 2.74, "Rb–Te": 3.65}, "neighbours": {"Rb": "8 Te at 3.65 to 4.01 Å, 1 Cu at 3.77 Å and 2 Rb at 4.02 Å", "Cu": "4 Te (2 at 2.53, 1 at 2.64 and 1 at 2.65 Å) and 2 Mn at 2.74 Å [CuTe₄ tetrahedron, angles 91 to 117°]", "Mn": "4 Cu at 2.74 Å and 6 Te (4 at 2.76 and 2 at 3.39 Å) [MnTe₆ octahedron, uneven bonds, angles 86 to 94°]", "Te1": "2 Cu at 2.53 Å (105° apart), 1 Mn at 3.39 Å and 5 Rb (1 at 3.65, 2 at 3.72 and 2 at 3.77 Å)", "Te2": "2 Cu at 2.64 and 2.65 Å, 2 Mn at 2.76 Å and 3 Rb (2 at 3.76 and 1 at 4.01 Å)"}, "shortest_distances_of_other_pairs_Å": {"Cu–Cu": 3.71}, "lowest_mixture_of_other_formulas": [{"formula": "RbCuMnTe2", "space_group": "I-4m2", "share_of_atoms": 0.556, "formation_energy_eV_per_atom": -0.726, "structure_is_by_analogy": true}, {"formula": "RbCu2Te2", "space_group": "I4/mmm", "share_of_atoms": 0.278, "formation_energy_eV_per_atom": -0.502, "structure_is_from": "OQMD"}, {"formula": "Rb2Te5", "space_group": "C2/m", "share_of_atoms": 0.097, "formation_energy_eV_per_atom": -0.642, "structure_is_from": "the Materials Project"}, {"formula": "Rb2Te3", "space_group": "Pnma", "share_of_atoms": 0.069, "formation_energy_eV_per_atom": -0.872, "structure_is_from": "the Materials Project"}], "energy_above_that_mixture_meV_per_atom": 46}, "structure": {"cell": {"a": 13.673, "b": 4.022, "c": 10.617, "beta": 113.92}, "sites": [["Rb", "4i", 0.3288, 0, 0.3332], ["Cu", "4i", 0.4608, 0, 0.811], ["Mn", "2a", 0, 0, 0], ["Te", "4i", 0.0653, 0, 0.344], ["Te", "4i", 0.3543, 0, 0.9703]], "relaxed_in": "r²SCAN+rVV10", "before_relaxation": {"source": "a calculated one from the Alexandria database", "space_group": "C2/m", "cell": {"a": 13.838, "b": 4.046, "c": 10.805, "beta": 112.7}, "sites": [["Rb", "4i", 0.3244, 0, 0.3357], ["Cu", "4i", 0.4635, 0, 0.8124], ["Mn", "2a", 0, 0, 0], ["Te", "4i", 0.0583, 0, 0.3409], ["Te", "4i", 0.3571, 0, 0.9711]]}}, "notes_on_the_results": {"notes": ["Through its 4 Te, Cu shares faces with 2 Mn, an edge with 1 Cu, and corners with 2 Cu (Cu–Te–Cu 105°). Through its 6 Te, Mn shares faces with 4 Cu, and edges with 2 Mn. That count leaves out Rb.", "The magnetic order is undecided, since the lowest states are too close to rank with confidence."], "on_the_method": {"known_error": "On compounds with a large volume per atom in our tests, it missed measured formation enthalpies by 0.06 eV per atom and volumes by 1.7% on average. Its competing phases and elements may have used any of our builds. Put on one zero, their energies agreed within 0.13 meV per atom in nine of ten, but about one magnetic run in fifty ended in another state."}}, "run_times": {"relaxation_and_ground_state": ["The learned potential PET-OMat, first guess at the structure, which DFT may not use (9 atoms): 8 s on 4 vCPUs (AMD EPYC).", "r²SCAN+rVV10 single point (9 atoms, 36 k-points, spin-polarised): 16 s on 4 vCPUs (Intel Xeon).", "r²SCAN+rVV10 single point, 13 runs (spin-polarised): from 7 s (9 atoms, 200 k-points, light settings) to 94 s (36 atoms, 60 k-points, light settings) on 16 vCPUs, summing to 6.6 min.", "r²SCAN+rVV10 relaxation (9 atoms, 144 k-points, spin-polarised, 6 steps): 24 s on 16 vCPUs (Intel Xeon).", "r²SCAN+rVV10 single point with band energies (9 atoms, 384 k-points, bands at 241 k-points, spin-polarised): 40 s on 16 vCPUs (Intel Xeon).", "r²SCAN+rVV10 single point with density of states (9 atoms, 100 k-points, 800-point k-mesh for the density of states, spin-polarised): 40 s on 16 vCPUs (Intel Xeon).", "r²SCAN+rVV10+SOC single point with density of states (9 atoms, 100 k-points, 800-point k-mesh for the density of states): 91 s on 16 vCPUs (Intel Xeon).", "Together these used 2.6 vCPU-hours."]}}